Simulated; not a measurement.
{"formula": "LaRuPO", "space_group": "P4/nmm", "property": "plasma frequency and Fermi velocity", "method": {"name": "r²SCAN", "program": "The DFT code and BoltzTraP2 26.3.1", "known_error": "In our tests on 28 metals, its plasma frequencies missed the measured ones by 13% in the median and were mostly too high, most of all in the magnets Fe and FeSn, at 1.7 and 2.6 times the measured."}, "notes": ["BoltzTraP2 interpolated the bands from 2312 irreducible k-points. The sums over the Fermi surface are at 300 K, without spin–orbit coupling. The plasma frequency is Drude's, unscreened. All electrons are taken to have one mean free path λ, which isn't calculated. Correlations that make electrons heavier are left out."], "structure": {"origin_choice": 2, "cell": {"a": 4.043, "c": 8.524}, "sites": [["La", "2c", 0.25, 0.25, 0.3553], ["Ru", "2a", 0.75, 0.25, 0], ["P", "2c", 0.25, 0.25, 0.8653], ["O", "2b", 0.75, 0.25, 0.5]], "relaxed_in": "r²SCAN", "starting_structure": "a calculated one, made by putting other elements into a structure from the Materials Project or the Crystallography Open Database and relaxing it with the learned potential PET-OMat"}, "values": {"plasma_frequency_eV": 2.64, "rms_fermi_velocity_1e5_m_per_s": 3.85, "resistivity_times_mean_free_path_1e-16_ohm_m2": 32.8, "lowest_plasma_frequency_eV": 0.58, "highest_plasma_frequency_eV": 3.21, "resistivity_times_mean_free_path_along_best_axis_1e-16_ohm_m2": 23.1, "resistivity_times_mean_free_path_along_worst_axis_1e-16_ohm_m2": 215}, "ground_state": {"method": "r²SCAN", "program": "dft", "energy_above_hull_meV_per_atom": 0, "magnetic_order": "none"}, "notes_on_the_results": {"notes": ["The plasma frequency is 3.21 eV in the ab plane and 0.58 along c, with a root mean square of 2.64. On their own k-mesh, these sums have 0.31 states per eV and atom at the Fermi level.", "The resistivity times λ is 23.1 × 10⁻¹⁶ Ω m² in the ab plane and 215 along c, with a harmonic mean of 32.8."]}, "run_times": {"this_property": ["r²SCAN single point with band energies, 2 runs (8 atoms, 294 k-points): 13 s (bands at 65 k-points) and 17 s (bands at 147 k-points) on 4 vCPUs (AMD EPYC).", "r²SCAN single point with band energies, 8 runs (8 atoms, 294 k-points): from 10 s (bands at 360 k-points) to 24 s (bands at 1,156 k-points) on 16 vCPUs (AMD EPYC), summing to 2.1 min.", "BoltzTraP2, band interpolation and Boltzmann transport, 5 runs (8 atoms, 6 bands): from 3 s (65 irreducible k-points) to 35 s (2,312 irreducible k-points) on 4 vCPUs (Intel Xeon), summing to 52 s.", "Together these used 40 vCPU-minutes."]}}